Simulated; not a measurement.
{"material": "amorphous Si₆₆C₂₆H₈ at 2.214 g/cm³", "family": "covalent amorphous films", "design": {"base": "Si", "second": "C", "second_percent": 26, "third": "H", "third_percent": 8, "fourth": null, "fourth_percent": 0, "packing": 92}, "nominal_atomic_percent": {"C": 26.0, "H": 8.0, "Si": 66.0}, "method": "One cell of this glass, which learned potentials quenched from the melt and DFT then relaxed. One cell's values scatter about the glass's. Springs hindered gas molecules from forming while it was hot, and where there is Si they also hinder any O from bonding to C or H. The density is an input. So fast a quench leaves far more dangling bonds than a real film has, and the composition may really crystallise or unmix. VASP then calculated the cells in r²SCAN+rVV10 at one k-point, without spin. A cell counts as relaxed if no force is over 0.15 eV/Å. A learned potential proposes how the ions follow a strain or a field, and directions in which it slides are pinned. That can leave one cell's modulus a fifth too high. The moduli are Voigt's averages, an upper bound. Neighbours are counted within 0.4 Å of the sum of their covalent radii but not across four-membered rings, and their means are over the atoms other than hydrogen. The mean bond length averages each kind of bond's median, and leaves out bonds to hydrogen. The formation energy is from the elements' crystals and molecules, whose runs had their own cutoff and k-meshes, with no correction. The electrons' responses are plain r²SCAN's. The spectrum is of independent electrons on a finer mesh, with the empty bands raised by HSE06's shift. The index is at 633 nm, from ε∞ in a finite field, with that spectrum's dispersion. A defect's absorption can pull a cell's index below √ε∞.", "check_against_measurements": {"summary": "Against measurements on deposited films, at their measured densities, this method's mean error, and its root-mean-square error in a change, were: Young's modulus 15% high and 31% (9 cases, and 4 with no value); index 31% high and 76% (10 cases, and 7 with no value); dielectric constant κ 4% low and 23% (13 cases, and 1 with no value). Over amorphous materials of all sorts, they were 1% high and 2% for 50 bond lengths, and 1% high and 13% for 53 coordination numbers. The index did no better than predicting no change. No formation energy or thermal conductivity was compared.", "properties": {"Young's modulus": {"bar": "missed, with an error in a change of 31%, against a bar of 22% and 143% for predicting no change", "least_change_taken_as_resolved": "37%"}, "dielectric constant κ": {"bar": "missed, with an error in a change of 23%, against a bar of 15% and 40% for predicting no change", "least_change_taken_as_resolved": "27%"}, "mean bond length": {"bar": "missed, with an error in a change of 2.7% among films, against a bar of 2% and 22% for predicting no change", "least_change_taken_as_resolved": "4%"}, "mean coordination number": {"bar": "missed, with an error in a change of 13% (15% among films), against a bar of 10% and 69% for predicting no change", "least_change_taken_as_resolved": "17%"}}, "failed": {"refractive index": "an error in a change of 76%, against a bar of 3.5% and 18% for predicting no change"}}, "atoms_in_the_cell": {"C": 27, "H": 8, "Si": 68}, "density_g_per_cm3": 2.214, "youngs_modulus_gpa": 118.02, "mean_coordination": 3.884, "mean_bond_length_angstrom": 2.139, "formation_energy_ev_per_atom": 0.275, "pressure_gpa": -6.802, "bulk_modulus_gpa": 54.702, "shear_modulus_gpa": 51.745, "hse06_gap_between_levels_at_gamma_ev": 0.299, "failures": ["It gave no response to a field. Its gap in r²SCAN is under 0.25 eV, which is too narrow for a finite field."], "structure_from_the_learned_potential": {"cubic_cell_side_angstrom": 11.892, "positions_angstrom": {"C": [[7.45, 2.195, 4.341], [3.532, 5.162, 6.964], [2.471, 8.507, 4.464], [3.37, 11.299, 5.85], [1.929, 1.934, 4.641], [0.315, 10.522, 5.217], [2.245, 11.198, 2.948], [5.046, 2.274, 10.338], [10.66, 2.668, 4.924], [6.17, 2.284, 1.682], [7.62, 11.3, 3.113], [6.688, 11.827, 6.117], [9.979, 3.104, 11.63], [4.187, 0.176, 0.827], [9.705, 1.377, 2.328], [8.016, 3.155, 9.299], [0.719, 4.527, 11.694], [8.622, 5.029, 4.558], [4.776, 2.27, 6.552], [5.325, 8.907, 6.045], [7.265, 3.41, 1.652], [4.652, 1.085, 3.681], [10.719, 5.135, 9.304], [6.603, 4.926, 7.09], [5.001, 10.088, 3.605], [8.385, 5.598, 11.372], [5.682, 4.729, 4.504]], "H": [[5.202, 9.054, 8.832], [4.059, 9.59, 11.476], [4.851, 7.284, 3.835], [2.422, 8.035, 10.549], [6.684, 10.538, 8.68], [0.727, 8.223, 6.651], [9.576, 0.864, 6.816], [9.711, 6.753, 7.179]], "Si": [[9.275, 1.573, 4.182], [1.798, 5.154, 6.417], [9.932, 5.633, 3.216], [4.094, 11.469, 2.672], [7.022, 5.823, 5.41], [7.026, 8.291, 5.369], [2.988, 1.704, 1.038], [2.863, 11.878, 9.44], [10.207, 10.051, 7.971], [1.533, 10.137, 1.544], [7.896, 0.516, 11.64], [2.744, 10.502, 7.507], [2.313, 6.641, 10.025], [6.753, 9.619, 3.195], [6.071, 5.639, 8.776], [10.172, 0.598, 8.169], [4.765, 1.306, 8.632], [6.604, 1.825, 6.04], [2.062, 10.414, 4.633], [5.187, 10.709, 5.493], [0.47, 9.903, 6.93], [3.644, 1.245, 5.32], [1.405, 1.817, 9.974], [3.378, 6.165, 1.782], [4.079, 4.655, 3.48], [10.965, 9.522, 4.196], [3.296, 2.928, 10.892], [11.465, 4.404, 7.646], [10.919, 9.94, 1.69], [6.499, 1.076, 3.184], [7.178, 7.911, 1.605], [4.37, 8.672, 7.652], [9.124, 9.457, 5.81], [5.669, 1.21, 0.111], [0.322, 1.75, 5.632], [9.017, 11.586, 1.77], [2.481, 5.013, 11.752], [11.762, 2.921, 11.837], [9.684, 3.991, 5.952], [5.567, 6.513, 1.064], [7.85, 6.77, 9.938], [1.862, 7.934, 2.685], [6.32, 3.661, 10.126], [9.095, 6.617, 0.963], [6.705, 0.006, 8.07], [11.477, 3.753, 3.496], [6.87, 4.711, 0.257], [3.246, 10.831, 11.638], [3.888, 6.407, 8.239], [0.157, 2.094, 7.975], [9.63, 8.599, 9.852], [7.803, 3.455, 7.408], [4.962, 4.2, 6.338], [8.823, 2.413, 0.953], [4.329, 8.521, 4.445], [1.325, 7.305, 5.434], [10.733, 8.035, 0.023], [11.5, 1.899, 2.04], [9.339, 4.202, 10.353], [8.313, 1.234, 9.422], [9.779, 6.605, 8.659], [8.261, 11.455, 4.995], [7.276, 3.9, 3.646], [1.86, 3.866, 4.42], [11.638, 7.296, 3.734], [4.485, 2.607, 2.507], [1.585, 1.062, 2.911], [0.13, 5.799, 10.567]]}}, "structure_relaxed_by_dft": {"cubic_cell_side_angstrom": 11.892, "positions_angstrom": {"C": [[7.444, 2.2, 4.348], [3.513, 5.164, 6.966], [2.457, 8.544, 4.482], [3.394, 11.312, 5.865], [1.935, 1.917, 4.649], [0.326, 10.681, 5.242], [2.258, 11.209, 2.944], [5.032, 2.296, 10.33], [10.683, 2.62, 4.916], [6.179, 2.282, 1.683], [7.613, 11.297, 3.12], [6.704, 11.832, 6.134], [9.982, 3.108, 11.621], [4.214, 0.157, 0.828], [9.701, 1.392, 2.332], [8.01, 3.16, 9.291], [0.739, 4.386, 11.564], [8.625, 5.012, 4.567], [4.772, 2.273, 6.565], [5.338, 8.917, 6.06], [7.278, 3.431, 1.669], [4.665, 1.087, 3.685], [10.707, 5.089, 9.224], [6.599, 4.923, 7.096], [5.005, 10.082, 3.615], [8.406, 5.606, 11.38], [5.679, 4.738, 4.506]], "H": [[5.182, 9.043, 8.868], [4.054, 9.554, 11.44], [4.804, 7.271, 3.839], [2.301, 8.045, 10.459], [6.696, 10.526, 8.704], [0.723, 8.282, 6.68], [9.57, 0.834, 6.796], [9.746, 6.814, 7.174]], "Si": [[9.267, 1.575, 4.184], [1.775, 5.143, 6.419], [9.942, 5.634, 3.244], [4.114, 11.468, 2.678], [7.016, 5.833, 5.424], [7.049, 8.291, 5.377], [2.992, 1.691, 1.04], [2.869, 11.865, 9.44], [10.216, 10.051, 7.989], [1.535, 10.15, 1.538], [7.897, 0.556, 11.629], [2.765, 10.499, 7.519], [2.329, 6.611, 10.039], [6.757, 9.605, 3.205], [6.062, 5.633, 8.781], [10.163, 0.589, 8.163], [4.772, 1.307, 8.621], [6.602, 1.832, 6.042], [2.086, 10.459, 4.647], [5.202, 10.719, 5.495], [0.481, 9.975, 6.954], [3.655, 1.251, 5.323], [1.407, 1.797, 9.934], [3.362, 6.178, 1.812], [4.069, 4.642, 3.486], [10.968, 9.618, 4.21], [3.283, 2.925, 10.919], [11.454, 4.376, 7.574], [10.923, 10.035, 1.736], [6.506, 1.082, 3.182], [7.162, 7.839, 1.682], [4.369, 8.669, 7.672], [9.134, 9.487, 5.828], [5.675, 1.234, 0.105], [0.328, 1.579, 5.619], [8.995, 11.613, 1.779], [2.495, 5.017, 11.785], [11.778, 2.752, 11.745], [9.69, 3.957, 5.944], [5.523, 6.556, 0.934], [7.813, 6.81, 9.958], [1.853, 7.965, 2.685], [6.326, 3.673, 10.152], [9.122, 6.602, 0.997], [6.713, 11.883, 8.089], [11.497, 3.726, 3.48], [6.875, 4.717, 0.274], [3.269, 10.815, 11.633], [3.892, 6.411, 8.246], [0.147, 2.058, 7.941], [9.628, 8.575, 9.894], [7.806, 3.458, 7.399], [4.953, 4.197, 6.342], [8.824, 2.448, 0.984], [4.324, 8.525, 4.464], [1.324, 7.334, 5.454], [10.673, 8.153, 0.126], [11.508, 1.882, 2.016], [9.32, 4.222, 10.343], [8.314, 1.246, 9.399], [9.726, 6.578, 8.65], [8.275, 11.468, 5.0], [7.265, 3.896, 3.65], [1.85, 3.86, 4.42], [11.628, 7.352, 3.768], [4.484, 2.604, 2.504], [1.597, 1.067, 2.912], [0.206, 5.606, 10.366]]}}, "run_times": ["melt and quenches on learned NEPs in LAMMPS, and an anneal on PET-MAD-S 1.6, 6 runs (103 to 110 atoms): 5,748 to 7,747 s each on 4 vCPUs (AMD EPYC).", "r²SCAN+rVV10 relaxation in VASP, 6 runs (103 to 110 atoms): 467 to 1,154 s each on 16 vCPUs (AMD EPYC, Intel Xeon).", "r²SCAN response to a field in VASP, 2 runs (104 to 110 atoms): 906 to 966 s each on 16 vCPUs (AMD EPYC, Intel Xeon).", "r²SCAN+rVV10 force constants in VASP, 2 runs (104 to 110 atoms): 366 to 758 s each on 16 vCPUs (AMD EPYC).", "r²SCAN+rVV10 elastic constants in VASP, 6 runs (103 to 110 atoms): 1,080 to 2,404 s each on 16 vCPUs (AMD EPYC, Intel Xeon).", "HSE06 levels in VASP, 4 runs (103 to 110 atoms): 116 to 194 s each on 16 vCPUs (AMD EPYC).", "r²SCAN optical spectrum in VASP, 4 runs (103 to 110 atoms): 428 to 757 s each on 16 vCPUs (AMD EPYC).", "r²SCAN response to a field in VASP, with no result, 2 runs: 83 to 176 s each on 16 vCPUs (AMD EPYC)."]}